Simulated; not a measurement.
{"formula": "Pd8Ge", "space_group": "I4/mmm", "property": "phonon-limited electrical resistivity", "method": {"name": "An attempt at harmonic phonons and their coupling to the electrons by linear response in r²SCAN, without spin–orbit coupling", "program": "dft", "known_error": "In our tests, several metals that have been made had an imaginary phonon in PBEsol, and of the 48 that didn't, three had one in r²SCAN."}, "structure": {"cell": {"a": 8.233, "c": 3.933}, "sites": [["Pd", "8h", 0.3361, 0.3361, 0], ["Pd", "8i", 0.3305, 0, 0], ["Ge", "2a", 0, 0, 0]], "relaxed_in": "r²SCAN", "starting_structure": "a calculated one from the Alexandria database"}, "values": {"resistivity_300K_microohm_cm": null}, "ground_state": {"method": "r²SCAN", "program": "dft", "energy_above_hull_meV_per_atom": 42, "magnetic_order": "none"}, "notes_on_the_results": {"notes": ["No value is given. In r²SCAN it has an imaginary harmonic phonon, of 4.3i meV at q = (1, 0, 0) in the reciprocal axes of the cell that is given. The crystal may distort, or be held by its atoms' own motion, or the functional may be wrong. A mode this small can also come from too few k-points. In that phonon, Pd has 100% of the atoms' mean square displacement. That displacement is 100% in the plane of a and b. Of the mean square motion between Pd and its nearest neighbours (Pd and Ge), 11% is along the bonds and the rest across them. There were 2 runs, in which the phonons' mesh, the k-points and the Fermi surface's mesh stood for supercells of the following widths. At 12, 35 and 87 Å, a calculated phonon was imaginary, at 0.8i meV. At 16, 33 and 99 Å, a calculated phonon was imaginary, at 4.3i meV."]}, "run_times": {"this_property": ["r²SCAN single point, 2 runs (9 atoms): 5 s (81 k-points) and 14 s (648 k-points) on 4 vCPUs.", "r²SCAN relaxation (9 atoms, 320 k-points, 3 steps): 14 s on 4 vCPUs (Intel Xeon 6975P-C).", "r²SCAN DFPT electron–phonon coupling with its ground state, Boltzmann resistivity and Eliashberg equations, completed despite an imaginary phonon (9 atoms, 9×9×9 k-mesh, 3×3×3 q-mesh, 22×22×22 fine k- and q-mesh): 75 min on 60 vCPUs (Intel Xeon).", "r²SCAN DFPT electron–phonon coupling with its ground state, Boltzmann resistivity and Eliashberg equations, stopped early after an imaginary phonon (9 atoms, 192 k-points, 24-point q-mesh): 2.6 min on 60 vCPUs (Intel Xeon).", "Together these used 78 vCPU-hours."]}}